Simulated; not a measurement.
{"formula": "Sr5V3O13", "space_group": "P6_3/m", "property": "surface energy and band edges", "of": {"face": "(0 0 0 1)", "termination": "half a plane of Sr, with 3 O at 0.51 Å beneath it as cut"}, "method": {"name": "r²SCAN on a slab", "program": "dft"}, "notes": ["Those differ slightly, which adds to the error of any difference between the runs, and can by itself fail a check.", "The cut leaves half of one plane on each side, and a face that ends in a whole plane can have very different values.", "The cut breaks 13.7 Sr–O (2.51 to 2.57 Å) bonds per nm², for the two new faces together.", "The slab is bare and stoichiometric. A learned potential (PET-OMat) chose its cut and starting positions, from which r²SCAN relaxed it.", "The remaining notes are on the crystal's structure and ground state.", "Where the moments lie on non-metals, the gap in r²SCAN can be far narrower than a hybrid functional's.", "r²SCAN can choose the wrong magnetic order, or give one to a crystal that really has none."], "values": {"surface_energy_J_per_m2": null, "ionisation_energy_eV": null, "electron_affinity_eV": null}, "structure": {"cell": {"a": 10.072, "c": 7.426}, "sites": [["Sr", "4f", "1/3", "2/3", 0.0014], ["Sr", "6h", 0.0097, 0.2561, 0.25], ["V", "6h", 0.3996, 0.3665, 0.25], ["O", "2a", 0, 0, 0.25], ["O", "6h", 0.1625, 0.6787, 0.25], ["O", "6h", 0.5327, 0.1292, 0.25], ["O", "12i", 0.094, 0.3433, 0.5669]], "relaxed_in": "r²SCAN", "starting_structure": "a calculated one from the Alexandria database", "slab": {"atoms": 84, "thickness_A": 14.9, "surface_cell": {"a": 10.07, "b": 10.07, "gamma": 120.0}}}, "ground_state": {"method": "r²SCAN", "program": "dft", "energy_above_hull_meV_per_atom": 20, "magnetic_order": "antiferromagnetic"}, "notes_on_the_results": {"notes": ["The slab, or the cell that it's set against, may not have kept the crystal's state of spins and orbitals, since the slab has under a quarter of that cell's gap. More than 3.5 Å below the face, neighbouring atoms move 1.1 Å against each other as the slab relaxes, so it may no longer be a piece of this crystal. So its figures are unreliable, and none is given as a value."], "on_the_method": {"known_error": "None applies, since it gives no value."}}, "run_times": {"this_property": ["The learned potential PET-OMat, first guess at the structure, which DFT may not use (42 atoms): 9 s on 4 vCPUs (Intel Xeon).", "The learned potential PET-OMat, screening and relaxations of candidate slabs, 5 runs: from 11 s (at most 96 atoms) to 29 min (at most 200 atoms, 9 faces) on 16 vCPUs (AMD EPYC), summing to 53 min.", "r²SCAN relaxation in a fixed cell, 4 runs (spin-polarised, cell with vacuum): from 92 s (84 atoms, 4 k-points, 7 steps) to 6.5 min (126 atoms, 4 k-points, 10 steps) on 16 vCPUs (AMD EPYC), summing to 14 min.", "r²SCAN relaxation in a fixed cell (126 atoms, 4 k-points, spin-polarised, cell with vacuum, 13 steps): 94 min on 16 vCPUs (AMD EPYC).", "r²SCAN single point, 2 runs (spin-polarised): 4 s (42 atoms, 81 k-points) and 17 s (126 atoms, 9 k-points, cell with vacuum) on one H100 GPU.", "r²SCAN single point, 3 runs (spin-polarised): from 92 s (84 atoms, 4 k-points, cell with vacuum) to 3.7 min (84 atoms, 36 k-points, cell with vacuum) on 16 vCPUs (AMD EPYC), summing to 7.0 min.", "r²SCAN single point (42 atoms, 20 k-points, spin-polarised): 1.7 min on 4 vCPUs (AMD EPYC).", "r²SCAN relaxation in a fixed cell, 2 runs (4 k-points, spin-polarised, cell with vacuum): 7.0 min (126 atoms, 6 steps) and 47 min (210 atoms, 12 steps) on 16 vCPUs (Intel Xeon).", "r²SCAN single point (210 atoms, 9 k-points, spin-polarised, cell with vacuum): 17 min on 32 vCPUs (Intel Xeon).", "r²SCAN single point, 2 runs (spin-polarised, cell with vacuum): 38 s (84 atoms, 2 k-points) and 4.1 min (126 atoms, 4 k-points) on 16 vCPUs (AMD EPYC).", "r²SCAN single point with band energies (210 atoms, 9 k-points, bands at 14 k-points, spin-polarised, cell with vacuum): 22 min on 32 vCPUs (Intel Xeon).", "r²SCAN single point with band energies, 2 runs (spin-polarised): 15 s (42 atoms, 12 k-points, bands at 1 k-point) and 20 min (126 atoms, 4 k-points, bands at 14 k-points, cell with vacuum) on 16 vCPUs (Intel Xeon).", "HSE06 single point with band energies (42 atoms, 12 k-points, bands at 1 k-point, spin-polarised): 93 s on 32 vCPUs (Intel Xeon).", "HSE06 single point (84 atoms, 2 k-points, spin-polarised, cell with vacuum): 3.1 min on 16 vCPUs (AMD EPYC).", "Together these used 88 vCPU-hours and 21 s of an H100.", "These runs were for 3 cuts of its faces together."]}}